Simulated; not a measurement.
{"property": "segregation of a dopant, solute or vacancy to a planar fault", "host": "Os", "host_structure": "hcp", "fault": "I2 stacking fault on (0 0 0 1)", "guest": "Sb on a site of Os", "series": ["Guests on sites of Os at the I2 stacking fault on (0 0 0 1) in hcp Os"], "definition": "A segregation energy is that of the cell with the guest at a site, less that with it at the reference, 11.9 Å from the fault's middle. A negative one means that the fault binds the guest.", "method": "r²SCAN, with plane waves and PAW, in a fixed periodic cell of 144 sites, in which the faults lie 26 Å apart and the guest 9.5 Å from its images. The learned potential PET-MAD, which knows no charge, relaxed 15 starts, with the guest or its neighbours pushed off each site. r²SCAN relaxed every atom, from each ideal site, keeping each start's symmetry. The plane waves faded out smoothly about a cutoff of 540 eV, with Gaussian smearing of 0.2 eV, and energies are taken to zero width. It was relaxed on 4×4×1 k-points, and its energy is on 7×7×2. The DFT code's search for lower electronic states ran on each final structure, on the coarser mesh, and included magnetic ones. PBEsol and RPBE repeated the main sites as single points on r²SCAN's structures, at 330 and 330 eV. The structures were scaled by 0.997 for PBEsol and 1.010 for RPBE, which brings the pure host to that functional's own volume. There is no spin–orbit coupling, and no vibration or temperature. Neighbours are listed out to 3.26 Å, or to 1.22 times the nearest one's distance if that is more.", "known_errors": "No segregation energy has been checked directly. The changes that they imply in an intrinsic fault's energy missed their check against four measured alloys of Cu and Ag, with 5 to 10% of solute: all fell, as measured, but the median error was 75% (8 mJ/m²), and the three of Cu fell too far. Wider or longer cells, or denser k-meshes, moved the energies of ten substitutional solutes in nonmagnetic elemental metals by 0.005 eV (5%) on average, and at most by 0.02. Larger cells weren't tried in compounds. A search with three times the starts and no symmetry changed one of 13 cases drawn at random, none of them an interstitial, by over 0.01 eV. That was Ni in TiN, by 0.06, which can leave its site in several directions. A metal's expansion is an estimate, corrected by the finer mesh's stress and a guessed stiffness, and can differ by 0.05 Å from its relaxed structure's.", "doubts": ["Some of these results are doubtful; see the notes after them."], "segregation_energy_on_the_site_nearest_the_fault's_middle_eV": {"r2SCAN": -1.024, "PBEsol": -0.953, "RPBE": -0.955}, "agreement": "The methods agree on the sign. They span 0.071, or 7% of their mean size.", "sites": [{"height_ang": -1.13, "segregation_energy_eV": {"r2SCAN": -1.024, "PBEsol": -0.953, "RPBE": -0.955}, "r2SCAN": {"without_the_guest": {"stacking": "cubic", "neighbours_ang": "3 Os at 2.678, 6 Os at 2.738, 3 Os at 2.753", "bader_charge_e": -0.02}, "neighbours_ang": "3 Os at 2.779, 3 Os at 2.791, 6 Os at 2.841", "move_off_the_site_ang": 0.06, "bader_charge_e": 0.56, "segregation_on_the_coarser_mesh_eV": -1.05}}, {"height_ang": -3.29, "segregation_energy_eV": {"r2SCAN": -0.304, "PBEsol": -0.279, "RPBE": -0.281}, "r2SCAN": {"without_the_guest": {"stacking": "hexagonal", "neighbours_ang": "3 Os at 2.661, 3 Os at 2.678, 6 Os at 2.738", "bader_charge_e": 0.02}, "neighbours_ang": "3 Os at 2.762, 3 Os at 2.772, 6 Os at 2.785", "move_off_the_site_ang": 0.06, "bader_charge_e": 0.65, "segregation_on_the_coarser_mesh_eV": -0.313}}, {"height_ang": -5.43, "segregation_energy_eV": {"r2SCAN": 0.099}, "r2SCAN": {"without_the_guest": {"stacking": "hexagonal", "neighbours_ang": "3 Os at 2.661, 3 Os at 2.684, 6 Os at 2.738", "bader_charge_e": 0.0}, "neighbours_ang": "3 Os at 2.735, 3 Os at 2.741, 6 Os at 2.792", "move_off_the_site_ang": 0.01, "bader_charge_e": 0.69, "segregation_on_the_coarser_mesh_eV": 0.092}}, {"height_ang": -9.76, "segregation_energy_eV": {"r2SCAN": -0.054}, "r2SCAN": {"without_the_guest": {"stacking": "hexagonal", "neighbours_ang": "6 Os at 2.675, 6 Os at 2.738", "bader_charge_e": 0.0}, "neighbours_ang": "6 Os at 2.746, 6 Os at 2.792", "move_off_the_site_ang": 0.01, "bader_charge_e": 0.67, "segregation_on_the_coarser_mesh_eV": -0.04}}, {"height_ang": -11.91, "role": "the reference", "stands_at_eV": 0.0, "r2SCAN": {"without_the_guest": {"stacking": "hexagonal", "neighbours_ang": "3 Os at 2.673, 3 Os at 2.678, 6 Os at 2.738", "bader_charge_e": 0.0}, "neighbours_ang": "3 Os at 2.738, 3 Os at 2.748, 6 Os at 2.793", "move_off_the_site_ang": 0.01, "bader_charge_e": 0.67}}], "change_in_the_fault's_energy_for_each_percent_of_those_sites_mJ_per_m2": {"about": "It's an estimate for dilute guests spread at random, with no segregation. One part sums the energies on the 6 atomic planes of Os nearest the fault, and is uncertain by about 8.0, from the reference alone. The other is from the fault's own stress, as each per cent changes the lattice by +0.125%, taken as alike along all axes.", "r2SCAN": -54.2, "its_parts": {"from_the_sites": -60.6, "from_the_lattice": 6.4}}, "relaxation_volume_at_the_reference_from_the_cell's_pressure_r2SCAN_ang3": 5.3, "clean_fault_r2SCAN": {"energy_mJ_per_m2": 810, "expansion_along_the_normal_ang": 0.08, "volume_for_each_site_ang3": 14.06}, "perfect_crystal_r2SCAN": {"space_group": "P6_3/mmc (194)", "unstrained_cell_to_which_the_indices_refer": {"a_ang": 2.738, "b_ang": 2.738, "c_ang": 4.318, "alpha": 90.0, "beta": 90.0, "gamma": 120.0}, "bulk_modulus_at_fixed_shape_and_sites_GPa": 427}, "structures_r2SCAN": {"about": "The atoms are those nearest the guest, in Å from it, with z along the fault's normal.", "cell_ang": [[8.214, -4.743, 0.0], [0.0, 9.485, 0.0], [-1.369, -0.79, 25.987]], "at_a_height_of_-1.13_ang": ["Sb 0.000 0.000 0.000", "Os -1.382 -0.798 -2.272", "Os 0.004 1.603 -2.272", "Os 1.390 -0.798 -2.272", "Os 0.004 -1.646 2.253", "Os -1.423 0.827 2.253", "Os 1.433 0.827 2.252", "Os 1.434 -2.451 -0.053", "Os -1.406 2.468 -0.053", "Os 1.407 2.468 -0.051", "Os 2.841 -0.016 -0.051", "Os -1.435 -2.453 -0.053", "Os -2.842 -0.017 -0.053", "Os -2.716 -1.568 2.182", "Os 2.724 -1.569 2.179", "Os 0.003 3.143 2.179", "Os 0.003 -3.143 -2.222", "Os -2.720 1.574 -2.222", "Os 2.728 1.575 -2.223", "Os 0.003 0.002 -4.376", "Os -1.370 -0.791 4.364", "Os 0.001 1.584 4.364", "Os 1.372 -0.791 4.364", "Os -1.336 -3.931 2.197", "Os -4.073 0.809 2.197", "Os 1.349 -3.934 2.194", "Os -2.733 3.135 2.194", "Os 4.107 2.371 -0.073", "Os 0.000 4.743 -0.073", "Os 4.107 -2.371 -0.073"], "at_the_reference": ["Sb 0.000 0.000 0.000", "Os 1.397 0.806 2.212", "Os -0.001 -1.614 2.213", "Os -1.399 0.806 2.213", "Os 0.000 -1.610 -2.227", "Os -1.394 0.805 -2.227", "Os 1.396 0.806 -2.226", "Os 1.385 2.426 -0.006", "Os 2.793 -0.014 -0.006", "Os -1.408 -2.411 -0.006", "Os 1.409 -2.411 -0.006", "Os -2.793 -0.014 -0.006", "Os -1.384 2.426 -0.006", "Os 2.735 -1.580 2.155", "Os -0.001 3.159 2.155", "Os -2.737 -1.580 2.155", "Os -2.735 -1.579 -2.172", "Os 2.735 -1.579 -2.172", "Os 0.000 3.159 -2.172", "Os -0.001 0.000 4.305", "Os 0.001 0.001 -4.319", "Os 1.366 -3.954 2.165", "Os -2.742 3.160 2.165", "Os -1.367 -3.954 2.166", "Os -4.108 0.794 2.166", "Os 1.369 -3.955 -2.181", "Os -2.741 3.163 -2.181", "Os 2.742 3.162 -2.181", "Os 4.109 0.793 -2.181", "Os 4.104 2.369 -0.006"]}, "notes_on_the_results": {"doubts": ["The two farthest sites differ by 0.054 eV, or 5% of the largest energy near the fault, so the reference is that uncertain."]}, "run_times": ["r²SCAN relaxation of the perfect crystal, in the DFT code (2 atoms): 24 s on 8 vCPUs (AMD EPYC).", "r²SCAN relaxation of a fault, with single points of it and of the perfect crystal, in the DFT code (12 atoms): 602 s on 16 vCPUs (AMD EPYC 9755).", "a search of a guest's sites and forms on the learned potential PET-MAD (144 atoms): 54 s on 16 vCPUs (Intel Xeon).", "r²SCAN runs of the wide cell without a guest, in the DFT code, 2 runs (144 atoms): 251 to 1,464 s each on 16 vCPUs (AMD EPYC 9755, Intel Xeon 6975P-C).", "r²SCAN relaxation and single point of a guest at one site, in the DFT code, 3 runs (144 atoms): 66 to 67 s each on one H100.", "r²SCAN relaxation and single point of a guest at one site, in the DFT code, 2 runs (144 atoms): 1,857 to 3,196 s each on 32 vCPUs (AMD EPYC, Intel Xeon).", "PBEsol search for the perfect crystal's volume, in the DFT code (2 atoms): 12 s on 8 vCPUs (AMD EPYC).", "PBEsol single points on r²SCAN's structures, in the DFT code, 3 runs (144 atoms): 1,215 to 1,460 s each on 16 vCPUs (AMD EPYC 9755, Intel Xeon 6975P-C).", "RPBE search for the perfect crystal's volume, in the DFT code (2 atoms): 15 s on 8 vCPUs (AMD EPYC).", "RPBE single points on r²SCAN's structures, in the DFT code, 3 runs (144 atoms): 1,224 to 1,825 s each on 16 vCPUs (AMD EPYC 9755, Intel Xeon 6975P-C)."]}